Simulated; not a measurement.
{"formula": "CsGaSe3", "space_group": "P2_1/c", "property": "point defect", "of": {"defect": "Se vacancy", "site": ["Se", "4e", 0.2112, 0.5747, 0.153]}, "method": {"name": "r²SCAN+rVV10 supercell at one k-point, searched from several starting structures in PBEsol, corrected for its size, and set against HSE06's band edges", "program": "VASP 6.6.1, with our DFT code for the band edges and the permittivity, and pydefect 0.10.1 for the correction", "known_error": "Seven anion vacancies' levels were 0.6 eV from measured ones on average; formation energies were 0.5 eV off for Schottky and Frenkel pairs, nearly all in halides, and a like calculation of neutral oxygen vacancies was 0.8 eV off."}, "notes": ["Charges from +2 to −2 were calculated, in a supercell of 60 atoms whose images lie 11.4 Å apart. There, at one mean-value k-point, away from Γ, VASP relaxed 15 defect structures with PBEsol, and then, with r²SCAN+rVV10, the best at each charge that the defect held. A relaxation stops, often at its first step in the second functional, once it is predicted to gain under 4 meV more in the first or 8 meV in the second, and that gain is counted. One that runs out of steps may have up to 50 meV left. The size correction (after Kumagai and Oba) uses a static permittivity of 6.8 to 10.6 by axis. Of three sites it is on the one that is lowest at a charge of 0, by 0.01 and 1.47 eV in PBEsol. Its other charges were started only there, and on another site its levels may differ.", "Only the nearest neighbours are listed, so longer bonds may be left out.", "The remaining notes are on the crystal's structure and ground state.", "The gap in r²SCAN+rVV10 is typically 20 to 30% too narrow, by our tests."], "caution": "Some of these results are doubtful; see the notes after them.", "structure": {"cell": {"a": 7.633, "b": 12.934, "c": 6.677, "beta": 105.87}, "sites": [["Cs", "4e", 0.2432, 0.0803, 0.2081], ["Ga", "4e", 0.321, 0.7268, 0.3588], ["Se", "4e", 0.0508, 0.6757, 0.8632], ["Se", "4e", 0.2112, 0.5747, 0.153], ["Se", "4e", 0.5025, 0.6702, 0.6908]], "relaxed_in": "r²SCAN+rVV10", "starting_structure": "a measured one from the Crystallography Open Database"}, "values": {"stable_charges": null, "transition_levels": null, "formation_energy_with_fermi_level_at_valence_band_top_eV": null, "formation_energy_with_fermi_level_in_mid_gap_eV": null}, "ground_state": {"method": "r²SCAN+rVV10", "program": "our DFT code", "energy_above_hull_meV_per_atom": 5, "magnetic_order": "none"}, "notes_on_the_results": {"notes": ["The band edges are HSE06's, by our DFT code, 2.7 eV apart. Aligned by the mean electrostatic potential, HSE06's valence-band top lies 0.34 eV below r²SCAN+rVV10's, and its conduction-band bottom 0.34 eV above r²SCAN+rVV10's, whose gap is 2.05 eV with the supercell's settings. Unless it is said below, a deep level stays put while those edges move, so its depth changes by that edge's shift.", "The defect's levels aren't settled, since at a charge of −2 the whole cell rearranged. Started from the same rearrangement, the perfect supercell gains nothing that matters in PBEsol, so the rearrangement is the defect's own, and reaches too far for this cell.", "The study goes on without counting those runs of the defect, so none of the numbers below is settled. That leaves no calculated state at a charge of −2, though one there may be stable. It may lie far lower, so any formation energy below may be far too high, and any charge beyond those that were calculated is a guess. As the Fermi level rises through the gap, the defect's charge goes from 0 to −1. (0/−1) lies 1.91 eV above the valence-band top and 0.82 eV below the conduction-band bottom.", "At a charge of 0, one Se atom nearby moves 1.2 Å, to lie between two empty sites, and then has 2 Ga at 2.41 Å. At a charge of −1, with one unpaired electron and 90% of the atoms' spin on two Se, one Se atom nearby moves 1.2 Å, to lie between two empty sites, and then has 2 Ga at 2.40 Å.", "Formation energy, not settled: 0.32 eV with the Fermi level in mid-gap (0.32 eV at the valence-band top and −0.50 eV at the conduction-band bottom), under the conditions of growth that favour the defect most, with a chemical potential, counted from the element at 0 K, of 0.00 eV for Se, in equilibrium with elemental Se. Where the energy is below zero, the defect would form until it had moved the Fermi level. These energies put the crystal 5 meV per atom above its competing phases of other formulas, which is within the functional's error, so it is taken as level with them, which narrows the chemical potentials' range or fixes them.", "At a charge of −1 the defect can capture a hole from the valence-band top, which frees 1.91 eV. Its luminescence isn't settled, since its levels aren't, so these numbers are only for information. The atoms then move, by 6.7 amu^½ Å in mass-weighted distance, and give 1.15 eV to phonons, so the emission peaks at 0.76 eV. Of that relaxation, 0.10 eV is the correction for the cell's size, mostly for the ions' polarisation beyond it. The motion and its forces are only those within the cell. By the forces that set off that motion, the phonons' mean energy is 15 meV, and so the Huang–Rhys factor is 79. That makes the band 0.30 eV wide at half its height in the cold, and 0.58 eV at 300 K. The two states' parabolas cross 0.13 eV up, which is the classical barrier to capture without light. Any error in HSE06's gap passes into these energies.", "At a charge of −2 at least one starting structure didn't settle, or rearranged the whole cell, and is left out.", "These further numbers aren't settled. A state at a charge of −2 isn't counted, since the whole cell rearranged. If it is counted, then by r²SCAN+rVV10's own states, at 0, −1 and −2, (−1/−2) lies 0.68 eV below the conduction-band bottom."]}, "run_times": {"this_property": ["Our DFT code, r²SCAN single point (20 atoms, 20 k-points): 20 s on 4 vCPUs (AMD EPYC).", "Our DFT code, r²SCAN single point (20 atoms, 60 k-points): 9 s on 16 vCPUs (AMD EPYC).", "Our DFT code, r²SCAN single point with band energies, 4 runs (20 atoms): from 15 s (20 k-points, bands at 27 k-points) to 37 s (40 k-points, bands at 4 k-points) on 16 vCPUs, summing to 91 s.", "Our DFT code, HSE06 single point with band energies (20 atoms, 18 k-points, bands at 3 k-points): 3.3 min on 32 vCPUs (Intel Xeon).", "Our DFT code, r²SCAN DFPT Γ-point phonons, permittivity and Born charges with their ground state (20 atoms, 32 k-points, further k-points of its own for the field's response): 3.2 min on 16 vCPUs (Intel Xeon).", "pydefect, finite-size charge corrections, 13 runs: 2 to 4 s each on 4 vCPUs (AMD EPYC), summing to 32 s.", "Its runs, timed or not, include those on the perfect crystal, and any on an element, but not those behind its hull of competing phases."]}}